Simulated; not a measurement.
{"formula": "Ba2SrWO6", "space_group": "Fm-3m", "property": "effective masses", "method": {"name": "r²SCAN without spin–orbit coupling or phonons, as the bare bands' conductivity masses, averaged over each edge's carriers at 300 K", "program": "The DFT code and BoltzTraP2 26.3.1", "known_error": "In our tests against HSE06 with spin–orbit coupling, r²SCAN's mean masses were 8% off for the electrons of 12 semiconductors and 13% off for the holes of nine, which were mostly too light."}, "notes": ["The distance to the next band is the least at one k-point, among the states within 0.1 eV of the edge.", "The remaining notes are on the crystal's structure and ground state.", "In a wide-gap oxide of Ti, V, Nb, Ta, Mo or W, the gap in r²SCAN is typically 0 to 15% below the measured edge of absorption, by our tests."], "structure": {"cell": {"a": 8.611}, "sites": [["Ba", "8c", 0.25, 0.25, 0.25], ["Sr", "4a", 0, 0, 0], ["W", "4b", 0.5, 0.5, 0.5], ["O", "24e", 0.2769, 0, 0]], "relaxed_in": "r²SCAN", "starting_structure": "a calculated one from the Materials Project"}, "values": {"electron_mass_mₑ": 0.82, "electron_density_of_states_mass_mₑ": 2.0, "effective_density_of_conduction_states_at_300_K_per_cm3": 7.1e+19, "conduction_bottom_at": "X", "distance_to_the_next_conduction_band_eV": 0.98, "hole_mass_mₑ": 2.8, "hole_density_of_states_mass_mₑ": 8.6, "effective_density_of_valence_states_at_300_K_per_cm3": 6.3e+20, "valence_top_at": "Γ", "distance_to_the_next_valence_band_eV": 0.0}, "ground_state": {"method": "r²SCAN", "program": "dft", "energy_above_hull_meV_per_atom": 23, "magnetic_order": "none"}, "notes_on_the_results": {"notes": ["Three bands meet at the valence top, to within 5 meV.", "The remaining notes are on the crystal's structure and ground state.", "The crystal lies 23 meV per atom above another structure of this formula, one from the Materials Project in space group C2/m."]}, "run_times": {"this_property": ["r²SCAN single point with band energies, 2 runs (10 atoms, 4×4×4 k-mesh): 8 s (bands at 20 k-points) and 20 s (bands at 116 k-points) on 4 vCPUs (Intel Xeon).", "r²SCAN single point with band energies, 3 runs (10 atoms, 4×4×4 k-mesh): from 6 s (bands at 166 k-points) to 13 s (bands at 320 k-points) on 16 vCPUs (Intel Xeon), summing to 32 s.", "BoltzTraP2, band interpolation and Boltzmann transport (10 atoms, 9 bands, 270 irreducible k-points): 7 s on 4 vCPUs (AMD EPYC).", "Together these used 11 vCPU-minutes."]}}